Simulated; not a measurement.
{"formula": "Mo2Sb2O11", "space_group": "R-3m", "property": "one free layer's structure and bands, and the energy to peel it off the crystal", "method": {"name": "r²SCAN+rVV10, with HSE06 for the gap that is marked so", "program": "dft", "known_error": "In our tests its exfoliation energies lay within the wide scatter of measurements for three crystals and 35% under the one measurement for a fourth, the gaps of 11 monolayers were on average a fifth narrower than tunnelling spectra give on a substrate (which itself narrows them), and the ionisation energies of three dichalcogenides were within 0.15 eV of the usual values on a substrate, so that with the narrow gaps their affinities came out 0.4 to 0.6 eV too large, while wide-gap BN's ionisation energy was 1.5 eV too small. Those tests were all without HSE06."}, "notes": ["The layer's other figures leave out spin–orbit coupling.", "The shortest contact between the crystal's layers is O–O.", "The layer was relaxed with about 14 Å of vacuum between its images, keeping its symmetry, and wasn't tested for distortions or unstable vibrations. Its cell is converged to about 0.3% by its stress, with any steps made between relaxations in fixed cells.", "The space group and the ground state are the bulk crystal's, as are the sizes of the errors in the later notes, though their warnings about the method hold for the layer too.", "The remaining notes are on the crystal's structure and ground state.", "The gap in r²SCAN+rVV10 is typically 20 to 30% too narrow, by our tests."], "caution": "Some of these results are doubtful; see the notes after them.", "values": {"exfoliation_energy_meV_per_Å2": 30.2, "exfoliation_energy_meV_per_atom": 55, "layer_band_gap_eV": 2.81, "layer_gap_is_direct": true, "layer_valence_top_at": "Γ", "layer_conduction_bottom_at": "Γ", "layer_band_gap_hse06_eV": 3.84, "layer_band_gap_with_spin_orbit_eV": 2.81, "layer_ionisation_energy_eV": 8.51, "layer_electron_affinity_eV": 5.71, "layer_magnetic_order": "none", "layer_thickness_between_outermost_nuclei_Å": 8.98, "layer_strain_when_freed_percent": 0.4, "layer_spacing_in_the_crystal_Å": 8.27, "shortest_contact_between_layers_Å": 3.17}, "structure": {"free_layer": {"layer_group_in_its_standard_setting": "p-3m1", "cell": {"a": 5.627, "b": 5.627, "gamma": 120.0}, "columns": ["element", "x", "y", "height_Å"], "atoms": [["Mo", 0.0, 0.0, -2.818], ["Mo", 0.0, 0.0, 2.818], ["Sb", 0.6667, 0.3333, -0.976], ["Sb", 0.3333, 0.6667, 0.976], ["O", 0.0, 0.0, -4.491], ["O", 0.3495, 0.1748, -2.257], ["O", 0.8252, 0.1748, -2.257], ["O", 0.8252, 0.6505, -2.257], ["O", 0.0, 0.5, 0.0], ["O", 0.5, 0.0, 0.0], ["O", 0.5, 0.5, 0.0], ["O", 0.1748, 0.3495, 2.257], ["O", 0.1748, 0.8252, 2.257], ["O", 0.6505, 0.8252, 2.257], ["O", 0.0, 0.0, 4.491]], "relaxed_in": "r²SCAN+rVV10"}, "bulk_crystal": {"cell": {"a": 5.604, "c": 24.797}, "sites": [["Mo", "6c", 0, 0, 0.3858], ["Sb", "6c", 0, 0, 0.1273], ["O", "6c", 0, 0, 0.3174], ["O", "9d", 0.5, 0, 0.5], ["O", "18h", 0.1592, 0.8408, 0.0756]], "relaxed_in": "r²SCAN+rVV10", "starting_structure": "a calculated one from the Open Quantum Materials Database"}}, "ground_state": {"method": "r²SCAN+rVV10", "program": "dft", "energy_above_hull_meV_per_atom": 69, "magnetic_order": "none"}, "notes_on_the_results": {"notes": ["Where the edges lie is less sure than the gap, since other valleys may come close.", "In HSE06, by the DFT code, at the same positions and without spin–orbit coupling, the layer's gap is 3.84 eV, direct or nearly so. The crystal's gap in HSE06 is 3.85 eV.", "In the DFT code's r²SCAN+rVV10, the layer's gap is 2.81 eV with spin–orbit coupling and 2.81 eV without."]}, "run_times": {"this_property": ["r²SCAN+rVV10 single point, 4 runs (15 atoms): from 9 s (4×4×4 k-mesh) to 11 s (16 k-points, cell with vacuum) on 4 vCPUs (AMD EPYC), summing to 41 s.", "r²SCAN+rVV10 single point (15 atoms, 4×4×4 k-mesh): 12 s on 16 vCPUs (AMD EPYC).", "r²SCAN+rVV10 relaxation in a fixed cell, 3 runs (15 atoms, 16 k-points, cell with vacuum, 6 steps): 7 to 9 s each on 16 vCPUs (AMD EPYC), summing to 24 s.", "r²SCAN+rVV10 single point with band energies, 2 runs (15 atoms, 16 k-points, bands at 33 k-points, cell with vacuum): 10 to 11 s each on 16 vCPUs (AMD EPYC).", "r²SCAN+rVV10 single point with band energies, 2 runs (15 atoms, 16 k-points, bands at 8 k-points, cell with vacuum): 12 s each on 4 vCPUs (AMD EPYC).", "HSE06 single point with band energies, 2 runs (15 atoms, bands at 2 k-points): 27 s (16 k-points, cell with vacuum) and 28 s (49 k-points) on 16 vCPUs (AMD EPYC).", "r²SCAN+rVV10+SOC single point with band energies (15 atoms, 16 k-points, bands at 7 k-points, cell with vacuum): 12 s on 16 vCPUs (AMD EPYC).", "Together these used 37 vCPU-minutes."]}}